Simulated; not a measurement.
{"formula": "RbNpGeO5", "space_group": "C2/c", "property": "band gap", "method": {"name": "HSE06, without phonons or spin–orbit coupling", "program": "dft", "known_error": "We have no test on such magnets, and in our tests on four magnetic dioxides of actinides HSE06 missed the measured gap by 0.3 eV on average."}, "notes": ["Whether the gap is direct is judged in the zone of the magnetic cell, which is twice as large as the crystal's primitive cell and folds its bands.", "Spin–orbit coupling, which is left out, splits a partly filled f shell, and may change this gap markedly.", "The remaining notes are on the crystal's structure and ground state.", "A partly filled 5f shell has several states in r²SCAN, and a calculation can end in one that is up to 0.1 eV per atom above the lowest, with another gap and another ranking of the magnetic orders.", "The ground state's moments on neptunium are the spins alone, without the orbital moments that spin–orbit coupling brings. The real moments on neptunium, and their order, may be quite different, or they may vanish.", "r²SCAN puts the filled 5f levels of neptunium too high and the empty ones too low, so the real gap may be much wider than r²SCAN's, as it was by 1.5 to 2 eV in our tests of three dioxides.", "r²SCAN can choose the wrong magnetic order, or give one to a crystal that really has none."], "caution": "The crystal's structure or ground state is in some doubt; see the notes after the results.", "values": {"band_gap_eV": 3.25, "gap_type": "direct", "least_direct_gap_eV": 3.25, "band_gap_with_spin_orbit_eV": null}, "structure": {"cell": {"a": 7.384, "b": 9.846, "c": 7.928, "beta": 115.21}, "sites": [["Rb", "4e", 0, 0.3354, 0.25], ["Np", "4a", 0, 0, 0], ["Ge", "4e", 0, 0.6908, 0.25], ["O", "4e", 0, 0.0596, 0.25], ["O", "8f", 0.0825, 0.2051, 0.6149], ["O", "8f", 0.1964, 0.4176, 0.8937]], "relaxed_in": "r²SCAN", "starting_structure": "a calculated one from the Alexandria database"}, "ground_state": {"method": "r²SCAN", "program": "dft", "energy_above_hull_meV_per_atom": 65, "band_gap_eV": 1.11, "band_gap_with_spin_orbit_eV": 0.79, "magnetic_order": "antiferromagnetic"}, "notes_on_the_results": {"notes": ["HSE06 with spin–orbit coupling isn't set up here for magnets. The change that the coupling makes in r²SCAN would leave a gap of 2.93 eV, but what it does to this partly filled shell there needn't hold in HSE06.", "The remaining notes are on the crystal's structure and ground state.", "The ground state's band edges weren't searched for again with spin–orbit coupling, so its gap with that may be too wide."]}, "run_times": {"this_property": ["HSE06 single point with band energies, 2 runs (32 atoms, 18 k-points, bands at 7 k-points, spin-polarised): 12 to 17 min each on 32 vCPUs.", "PBEsol+U single point, 2 runs (32 atoms, 6 k-points, spin-polarised): 14 to 54 s each on 4 vCPUs (AMD EPYC).", "PBEsol+U search for the lowest filling of the orbitals (32 atoms, 6 k-points, spin-polarised, light settings): 84 s on 4 vCPUs (AMD EPYC).", "Together these used 16 vCPU-hours."]}}